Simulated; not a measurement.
{"formula": "Fe2Ni5Al", "space_group": "I4/mmm", "property": "plasma frequency and Fermi velocity", "method": {"name": "r²SCAN", "program": "The DFT code and BoltzTraP2 26.3.1", "known_error": "In our tests on 28 metals, its plasma frequencies missed the measured ones by 13% in the median and were mostly too high, most of all in the magnets Fe and FeSn, at 1.7 and 2.6 times the measured."}, "notes": ["BoltzTraP2 interpolated the bands from 1470 irreducible k-points. The sums over the Fermi surface are at 300 K, without spin–orbit coupling. The plasma frequency is Drude's, unscreened. All electrons are taken to have one mean free path λ, which isn't calculated. Correlations that make electrons heavier are left out.", "These are the figures of the magnetic order that is given, and can change much with that order.", "The remaining notes are on the crystal's structure and ground state.", "r²SCAN puts the magnetic metals Cr, Fe and Co too low in energy beside many of their compounds, so one that has been made can seem unstable, most of all where that element is among its competing phases.", "r²SCAN can give a metal moments that are too large, or that the real one lacks, and can choose the wrong order."], "structure": {"cell": {"a": 3.554, "c": 14.037}, "sites": [["Fe", "4e", 0, 0, 0.2516], ["Ni", "2a", 0, 0, 0], ["Ni", "8g", 0, 0.5, 0.1251], ["Al", "2b", 0, 0, 0.5]], "relaxed_in": "r²SCAN", "starting_structure": "a calculated one from the Alexandria database"}, "values": {"plasma_frequency_eV": 5.04, "rms_fermi_velocity_1e5_m_per_s": 4.16, "resistivity_times_mean_free_path_1e-16_ohm_m2": 9.68, "lowest_plasma_frequency_eV": 4.64, "highest_plasma_frequency_eV": 5.23, "resistivity_times_mean_free_path_along_best_axis_1e-16_ohm_m2": 8.54, "resistivity_times_mean_free_path_along_worst_axis_1e-16_ohm_m2": 13.2, "spin_polarisation_of_current_percent": 49}, "ground_state": {"method": "r²SCAN", "program": "dft", "energy_above_hull_meV_per_atom": 23, "magnetic_order": "ferromagnetic"}, "notes_on_the_results": {"notes": ["The plasma frequency is 5.23 eV in the ab plane and 4.64 along c, with a root mean square of 5.04.", "The resistivity times λ is 8.54 × 10⁻¹⁶ Ω m² in the ab plane and 13.2 along c, with a harmonic mean of 9.68.", "The mean plasma frequency is 4.36 eV for the majority spin and 2.54 eV for the minority spin, which add in squares. In these sums the two spins have 0.20 and 0.43 states per eV and atom, with root-mean-square velocities of 6.39 and 2.53 × 10⁵ m/s. With one relaxation time, the current's spin polarisation is 49%, in favour of the majority spin."]}, "run_times": {"this_property": ["r²SCAN single point with band energies, 10 runs (8 atoms, 1,024 k-points, spin-polarised): from 10 s (bands at 87 k-points) to 41 s (bands at 490 k-points) on 16 vCPUs (AMD EPYC), summing to 3.7 min.", "BoltzTraP2, band interpolation and Boltzmann transport, 4 runs (8 atoms): from 20 s (12 bands, 525 irreducible k-points) to 37 s (12 bands, 1,470 irreducible k-points) on 4 vCPUs (AMD EPYC), summing to 1.9 min.", "Together these used 66 vCPU-minutes."]}}